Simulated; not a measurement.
{"series": "On ScF₃(100) at its fivefold site, one Sc atom takes one NMe₂ after another", "what_changes": "their number", "about": "These values are gathered from the members' own records, and the series may have further members that aren't given here. A pair of members is compared in the methods that have both. The methods disagree on it if two put it in opposite orders, each by more than any stated margin, and it's otherwise too close to tell if one is within that margin. Signs are counted likewise. A percentage is null where the mean size is within the margin. Agreement between methods doesn't show that they're right.", "quantities": [{"quantity": "the energy to take up the last ligand from its acid, in eV", "methods_and_checks": ["A model of a step in thermal atomic layer etching. Materials and reagents are varied systematically, so this pair needn't be a known or workable etch. Each value is the energy of its equation's right side less the left, so a large positive one is a very unfavourable step. What isn't in square brackets is a gas. Each gas is the one written molecule, though some would condense or form dimers, as those of Al and Ga do strongly. Plane-wave PAW DFT, with no zero-point terms. Learned potentials proposed the structures, r²SCAN+rVV10 converged them, and any other method is a single point on those. RPBE has no dispersion term, so can put a state that dispersion binds, as it does a large adsorbed molecule, far too high. This sort missed our check against the temperatures at which chlorosilanes and TiCl₄ begin to etch fluoride powders, which tests only an order. Over 17 cases, the energy of an atom's whole removal from one flat face in r²SCAN+rVV10 put 28 of 38 like pairs (74%) in the measured order, where the mark was 75% and chance gives 50%. Those cases rest on seven slabs, and no other ligand or sort of surface was tested. With two or more ligands on the atom, one search alone can miss a far lower form. "], "members": [{"member": "1", "note": "[surface] + HNMe₂ → [Sc with 1 NMe₂] + HF. NMe₂ is dimethylamide. By a learned potential, the surface with 1 NMe₂ on its Sc atom and 1 F fewer is metastable by about 0.3 eV. Its own record lists a doubt.", "r²SCAN+rVV10": 1.1, "HSE06-D3(BJ)": 1.15, "rev-vdW-DF2": 1.16, "RPBE": 1.74, "ωB97M-V": 1.05}, {"member": "2", "note": "[Sc with 1 NMe₂] + HNMe₂ → [Sc with 2 NMe₂] + HF. NMe₂ is dimethylamide. By a learned potential, the surface with 2 NMe₂ on its Sc atom and 2 F fewer is metastable by about 0.5 eV. Its own record lists a doubt.", "r²SCAN+rVV10": 1.53, "HSE06-D3(BJ)": 1.55, "rev-vdW-DF2": 1.6, "RPBE": 2.38, "ωB97M-V": 1.53}, {"member": "3", "note": "[Sc with 2 NMe₂] + HNMe₂ → [Sc with 3 NMe₂] + HF. With 3 NMe₂, the Sc atom has moved 3.3 Å from its site, and is already partly removed. NMe₂ is dimethylamide. By a learned potential, the surface with 2 NMe₂ on its Sc atom and 2 F fewer is metastable by about 0.5 eV. Its own record lists a doubt.", "r²SCAN+rVV10": 1.61, "HSE06-D3(BJ)": 1.68, "rev-vdW-DF2": 1.48, "RPBE": 1.83, "ωB97M-V": 1.68}], "agreement": {"margin": 0.03, "all methods but RPBE": {"on_each_member's_sign": {"agree": 3, "disagree": 0}, "on_each_pair's_order": {"agree": 2, "disagree": 1}}, "all methods": {"on_each_member's_sign": {"agree": 3, "disagree": 0}, "on_each_pair's_order": {"agree": 2, "disagree": 1}}, "HSE06-D3(BJ) against r²SCAN+rVV10": {"on_each_member's_sign": {"agree": 3, "disagree": 0}, "on_each_pair's_order": {"agree": 3, "disagree": 0}, "mean_difference": 0.0467, "mean_absolute_difference_as_percent_of_the_mean_size": 3.3, "mean_absolute_difference_in_changes_between_members_as_percent_of_their_mean_size": 9.8}, "rev-vdW-DF2 against r²SCAN+rVV10": {"on_each_member's_sign": {"agree": 3, "disagree": 0}, "on_each_pair's_order": {"agree": 2, "disagree": 1}, "mean_difference": 0.0, "mean_absolute_difference_as_percent_of_the_mean_size": 6.1, "mean_absolute_difference_in_changes_between_members_as_percent_of_their_mean_size": 39.2}, "ωB97M-V against r²SCAN+rVV10": {"on_each_member's_sign": {"agree": 3, "disagree": 0}, "on_each_pair's_order": {"agree": 3, "disagree": 0}, "mean_difference": 0.00667, "mean_absolute_difference_as_percent_of_the_mean_size": 2.8, "mean_absolute_difference_in_changes_between_members_as_percent_of_their_mean_size": 23.5}, "RPBE against r²SCAN+rVV10": {"on_each_member's_sign": {"agree": 3, "disagree": 0}, "on_each_pair's_order": {"agree": 2, "disagree": 1}, "mean_difference": 0.57, "mean_absolute_difference_as_percent_of_the_mean_size": 40.3, "mean_absolute_difference_in_changes_between_members_as_percent_of_their_mean_size": 123.5}}}, {"quantity": "the energy for the atom to leave with its ligands, in eV", "methods_and_checks": ["A model of a step in thermal atomic layer etching. Materials and reagents are varied systematically, so this pair needn't be a known or workable etch. Each value is the energy of its equation's right side less the left, so a large positive one is a very unfavourable step. What isn't in square brackets is a gas. Each gas is the one written molecule, though some would condense or form dimers, as those of Al and Ga do strongly. Plane-wave PAW DFT, with no zero-point terms. Learned potentials proposed the structures, r²SCAN+rVV10 converged them, and any other method is a single point on those. RPBE has no dispersion term, so can put a state that dispersion binds, as it does a large adsorbed molecule, far too high. This sort missed our check against the temperatures at which chlorosilanes and TiCl₄ begin to etch fluoride powders, which tests only an order. Over 17 cases, the energy of an atom's whole removal from one flat face in r²SCAN+rVV10 put 28 of 38 like pairs (74%) in the measured order, where the mark was 75% and chance gives 50%. Those cases rest on seven slabs, and no other ligand or sort of surface was tested. With two or more ligands on the atom, one search alone can miss a far lower form. "], "members": [{"member": "1", "note": "[Sc with 1 NMe₂] → [vacancy] + ScF₂(NMe₂). By a learned potential, the surface with 1 NMe₂ on its Sc atom and 1 F fewer is metastable by about 0.3 eV. In r²SCAN+rVV10 the vacancy can heal by 0.5 eV. Its own record lists a doubt.", "r²SCAN+rVV10": 5.15, "HSE06-D3(BJ)": 5.54, "rev-vdW-DF2": 4.78, "RPBE": 4.05, "ωB97M-V": 5.29}, {"member": "2", "note": "[Sc with 2 NMe₂] → [vacancy] + ScF(NMe₂)₂. By a learned potential, the surface with 2 NMe₂ on its Sc atom and 2 F fewer is metastable by about 0.5 eV. In r²SCAN+rVV10 the vacancy can heal by 0.5 eV. Its own record lists a doubt.", "r²SCAN+rVV10": 5.01, "HSE06-D3(BJ)": 5.31, "rev-vdW-DF2": 4.53, "RPBE": 3.1, "ωB97M-V": 5.15}, {"member": "3", "note": "[Sc with 3 NMe₂] → [vacancy] + Sc(NMe₂)₃. With 3 NMe₂, the Sc atom has moved 3.3 Å from its site, and is already partly removed. By a learned potential, the surface with 3 NMe₂ on its Sc atom and 3 F fewer is metastable by about 0.3 eV. In r²SCAN+rVV10 the vacancy can heal by 0.5 eV. Its own record lists a doubt.", "r²SCAN+rVV10": 4.9, "HSE06-D3(BJ)": 5.06, "rev-vdW-DF2": 4.5, "RPBE": 2.89, "ωB97M-V": 4.96}], "agreement": {"margin": 0.03, "all methods but RPBE": {"on_each_member's_sign": {"agree": 3, "disagree": 0}, "on_each_pair's_order": {"agree": 2, "disagree": 0, "too_close_to_tell": 1}}, "all methods": {"on_each_member's_sign": {"agree": 3, "disagree": 0}, "on_each_pair's_order": {"agree": 2, "disagree": 0, "too_close_to_tell": 1}}, "HSE06-D3(BJ) against r²SCAN+rVV10": {"on_each_member's_sign": {"agree": 3, "disagree": 0}, "on_each_pair's_order": {"agree": 3, "disagree": 0}, "mean_difference": 0.283, "mean_absolute_difference_as_percent_of_the_mean_size": 5.6, "mean_absolute_difference_in_changes_between_members_as_percent_of_their_mean_size": 92.0}, "rev-vdW-DF2 against r²SCAN+rVV10": {"on_each_member's_sign": {"agree": 3, "disagree": 0}, "on_each_pair's_order": {"agree": 2, "disagree": 0, "too_close_to_tell": 1}, "mean_difference": -0.417, "mean_absolute_difference_as_percent_of_the_mean_size": 8.3, "mean_absolute_difference_in_changes_between_members_as_percent_of_their_mean_size": 44.0}, "ωB97M-V against r²SCAN+rVV10": {"on_each_member's_sign": {"agree": 3, "disagree": 0}, "on_each_pair's_order": {"agree": 3, "disagree": 0}, "mean_difference": 0.113, "mean_absolute_difference_as_percent_of_the_mean_size": 2.3, "mean_absolute_difference_in_changes_between_members_as_percent_of_their_mean_size": 32.0}, "RPBE against r²SCAN+rVV10": {"on_each_member's_sign": {"agree": 3, "disagree": 0}, "on_each_pair's_order": {"agree": 3, "disagree": 0}, "mean_difference": -1.67, "mean_absolute_difference_as_percent_of_the_mean_size": 33.3, "mean_absolute_difference_in_changes_between_members_as_percent_of_their_mean_size": 364.0}}}, {"quantity": "the energy of the whole removal from this site, in eV", "methods_and_checks": ["A model of a step in thermal atomic layer etching. Materials and reagents are varied systematically, so this pair needn't be a known or workable etch. Each value is the energy of its equation's right side less the left, so a large positive one is a very unfavourable step. What isn't in square brackets is a gas. Each gas is the one written molecule, though some would condense or form dimers, as those of Al and Ga do strongly. Plane-wave PAW DFT, with no zero-point terms. Learned potentials proposed the structures, r²SCAN+rVV10 converged them, and any other method is a single point on those. RPBE has no dispersion term, so can put a state that dispersion binds, as it does a large adsorbed molecule, far too high. This sort missed our check against the temperatures at which chlorosilanes and TiCl₄ begin to etch fluoride powders, which tests only an order. Over 17 cases, the energy of an atom's whole removal from one flat face in r²SCAN+rVV10 put 28 of 38 like pairs (74%) in the measured order, where the mark was 75% and chance gives 50%. Those cases rest on seven slabs, and no other ligand or sort of surface was tested. With two or more ligands on the atom, one search alone can miss a far lower form. "], "members": [{"member": "1", "note": "[surface] + HNMe₂ → [vacancy] + ScF₂(NMe₂) + HF. In r²SCAN+rVV10 the vacancy can heal by 0.5 eV. Its own record lists a doubt.", "r²SCAN+rVV10": 6.26, "HSE06-D3(BJ)": 6.69, "rev-vdW-DF2": 5.94, "RPBE": 5.8, "ωB97M-V": 6.33}, {"member": "2", "note": "[surface] + 2 HNMe₂ → [vacancy] + ScF(NMe₂)₂ + 2 HF. In r²SCAN+rVV10 the vacancy can heal by 0.5 eV. Its own record lists a doubt.", "r²SCAN+rVV10": 7.65, "HSE06-D3(BJ)": 8.02, "rev-vdW-DF2": 7.28, "RPBE": 7.23, "ωB97M-V": 7.73}, {"member": "3", "note": "[surface] + 3 HNMe₂ → [vacancy] + Sc(NMe₂)₃ + 3 HF. In r²SCAN+rVV10 the vacancy can heal by 0.5 eV. Its own record lists a doubt.", "r²SCAN+rVV10": 9.14, "HSE06-D3(BJ)": 9.45, "rev-vdW-DF2": 8.73, "RPBE": 8.85, "ωB97M-V": 9.22}], "agreement": {"margin": 0.03, "all methods but RPBE": {"on_each_member's_sign": {"agree": 3, "disagree": 0}, "on_each_pair's_order": {"agree": 3, "disagree": 0}}, "all methods": {"on_each_member's_sign": {"agree": 3, "disagree": 0}, "on_each_pair's_order": {"agree": 3, "disagree": 0}}, "HSE06-D3(BJ) against r²SCAN+rVV10": {"on_each_member's_sign": {"agree": 3, "disagree": 0}, "on_each_pair's_order": {"agree": 3, "disagree": 0}, "mean_difference": 0.37, "mean_absolute_difference_as_percent_of_the_mean_size": 4.8, "mean_absolute_difference_in_changes_between_members_as_percent_of_their_mean_size": 4.2}, "rev-vdW-DF2 against r²SCAN+rVV10": {"on_each_member's_sign": {"agree": 3, "disagree": 0}, "on_each_pair's_order": {"agree": 3, "disagree": 0}, "mean_difference": -0.367, "mean_absolute_difference_as_percent_of_the_mean_size": 4.8, "mean_absolute_difference_in_changes_between_members_as_percent_of_their_mean_size": 3.1}, "ωB97M-V against r²SCAN+rVV10": {"on_each_member's_sign": {"agree": 3, "disagree": 0}, "on_each_pair's_order": {"agree": 3, "disagree": 0}, "mean_difference": 0.0767, "mean_absolute_difference_as_percent_of_the_mean_size": 1.0, "mean_absolute_difference_in_changes_between_members_as_percent_of_their_mean_size": 0.3}, "RPBE against r²SCAN+rVV10": {"on_each_member's_sign": {"agree": 3, "disagree": 0}, "on_each_pair's_order": {"agree": 3, "disagree": 0}, "mean_difference": -0.39, "mean_absolute_difference_as_percent_of_the_mean_size": 5.1, "mean_absolute_difference_in_changes_between_members_as_percent_of_their_mean_size": 5.9}}}, {"quantity": "the energy of the whole removal from the bulk crystal, in eV", "methods_and_checks": ["A model of a step in thermal atomic layer etching. Materials and reagents are varied systematically, so this pair needn't be a known or workable etch. Each value is the energy of its equation's right side less the left, so a large positive one is a very unfavourable step. What isn't in square brackets is a gas. Each gas is the one written molecule, though some would condense or form dimers, as those of Al and Ga do strongly. Plane-wave PAW DFT, with no zero-point terms. Learned potentials proposed the structures, r²SCAN+rVV10 converged them, and any other method is a single point on those. RPBE has no dispersion term, so can put a state that dispersion binds, as it does a large adsorbed molecule, far too high. This sort missed our check against the temperatures at which chlorosilanes and TiCl₄ begin to etch fluoride powders, which tests only an order. Over 17 cases, the energy of an atom's whole removal from one flat face in r²SCAN+rVV10 put 28 of 38 like pairs (74%) in the measured order, where the mark was 75% and chance gives 50%. Those cases rest on seven slabs, and no other ligand or sort of surface was tested. With two or more ligands on the atom, one search alone can miss a far lower form. "], "members": [{"member": "1", "note": "[Sc's share of the crystal] + HNMe₂ → ScF₂(NMe₂) + HF. Its own record lists a doubt.", "r²SCAN+rVV10": 4.98, "HSE06-D3(BJ)": 4.86, "rev-vdW-DF2": 4.43, "RPBE": 3.71, "ωB97M-V": 5.03}, {"member": "2", "note": "[Sc's share of the crystal] + 2 HNMe₂ → ScF(NMe₂)₂ + 2 HF. Its own record lists a doubt.", "r²SCAN+rVV10": 6.37, "HSE06-D3(BJ)": 6.19, "rev-vdW-DF2": 5.77, "RPBE": 5.14, "ωB97M-V": 6.43}, {"member": "3", "note": "[Sc's share of the crystal] + 3 HNMe₂ → Sc(NMe₂)₃ + 3 HF. Its own record lists a doubt.", "r²SCAN+rVV10": 7.86, "HSE06-D3(BJ)": 7.62, "rev-vdW-DF2": 7.22, "RPBE": 6.75, "ωB97M-V": 7.92}], "agreement": {"margin": 0.03, "all methods but RPBE": {"on_each_member's_sign": {"agree": 3, "disagree": 0}, "on_each_pair's_order": {"agree": 3, "disagree": 0}}, "all methods": {"on_each_member's_sign": {"agree": 3, "disagree": 0}, "on_each_pair's_order": {"agree": 3, "disagree": 0}}, "HSE06-D3(BJ) against r²SCAN+rVV10": {"on_each_member's_sign": {"agree": 3, "disagree": 0}, "on_each_pair's_order": {"agree": 3, "disagree": 0}, "mean_difference": -0.18, "mean_absolute_difference_as_percent_of_the_mean_size": 2.8, "mean_absolute_difference_in_changes_between_members_as_percent_of_their_mean_size": 4.2}, "rev-vdW-DF2 against r²SCAN+rVV10": {"on_each_member's_sign": {"agree": 3, "disagree": 0}, "on_each_pair's_order": {"agree": 3, "disagree": 0}, "mean_difference": -0.597, "mean_absolute_difference_as_percent_of_the_mean_size": 9.3, "mean_absolute_difference_in_changes_between_members_as_percent_of_their_mean_size": 3.1}, "ωB97M-V against r²SCAN+rVV10": {"on_each_member's_sign": {"agree": 3, "disagree": 0}, "on_each_pair's_order": {"agree": 3, "disagree": 0}, "mean_difference": 0.0567, "mean_absolute_difference_as_percent_of_the_mean_size": 0.9, "mean_absolute_difference_in_changes_between_members_as_percent_of_their_mean_size": 0.3}, "RPBE against r²SCAN+rVV10": {"on_each_member's_sign": {"agree": 3, "disagree": 0}, "on_each_pair's_order": {"agree": 3, "disagree": 0}, "mean_difference": -1.2, "mean_absolute_difference_as_percent_of_the_mean_size": 18.8, "mean_absolute_difference_in_changes_between_members_as_percent_of_their_mean_size": 5.6}}}, {"quantity": "the energy to take up the last ligand from another reagent, in eV", "methods_and_checks": ["A model of a step in thermal atomic layer etching. Materials and reagents are varied systematically, so this pair needn't be a known or workable etch. Each value is the energy of its equation's right side less the left, so a large positive one is a very unfavourable step. What isn't in square brackets is a gas. Each gas is the one written molecule, though some would condense or form dimers, as those of Al and Ga do strongly. Plane-wave PAW DFT, with no zero-point terms. Learned potentials proposed the structures, r²SCAN+rVV10 converged them, and any other method is a single point on those. RPBE has no dispersion term, so can put a state that dispersion binds, as it does a large adsorbed molecule, far too high. This sort missed our check against the temperatures at which chlorosilanes and TiCl₄ begin to etch fluoride powders, which tests only an order. Over 17 cases, the energy of an atom's whole removal from one flat face in r²SCAN+rVV10 put 28 of 38 like pairs (74%) in the measured order, where the mark was 75% and chance gives 50%. Those cases rest on seven slabs, and no other ligand or sort of surface was tested. With two or more ligands on the atom, one search alone can miss a far lower form. "], "members": [{"member": "1", "note": "[surface] + Ga(NMe₂)₃ → [Sc with 1 NMe₂] + GaF(NMe₂)₂. By a learned potential, the surface with 1 NMe₂ on its Sc atom and 1 F fewer is metastable by about 0.3 eV. Its own record lists a doubt.", "r²SCAN+rVV10": 0.37, "HSE06-D3(BJ)": 0.47, "rev-vdW-DF2": 0.47, "RPBE": 0.83, "ωB97M-V": 0.35}, {"member": "2", "note": "[Sc with 1 NMe₂] + Ga(NMe₂)₃ → [Sc with 2 NMe₂] + GaF(NMe₂)₂. By a learned potential, the surface with 2 NMe₂ on its Sc atom and 2 F fewer is metastable by about 0.5 eV. Its own record lists a doubt.", "r²SCAN+rVV10": 0.79, "HSE06-D3(BJ)": 0.87, "rev-vdW-DF2": 0.9, "RPBE": 1.47, "ωB97M-V": 0.84}, {"member": "3", "note": "[Sc with 2 NMe₂] + Ga(NMe₂)₃ → [Sc with 3 NMe₂] + GaF(NMe₂)₂. With 3 NMe₂, the Sc atom has moved 3.3 Å from its site, and is already partly removed. By a learned potential, the surface with 2 NMe₂ on its Sc atom and 2 F fewer is metastable by about 0.5 eV. Its own record lists a doubt.", "r²SCAN+rVV10": 0.87, "HSE06-D3(BJ)": 0.99, "rev-vdW-DF2": 0.79, "RPBE": 0.92, "ωB97M-V": 0.98}], "agreement": {"margin": 0.03, "all methods but RPBE": {"on_each_member's_sign": {"agree": 3, "disagree": 0}, "on_each_pair's_order": {"agree": 2, "disagree": 1}}, "all methods": {"on_each_member's_sign": {"agree": 3, "disagree": 0}, "on_each_pair's_order": {"agree": 2, "disagree": 1}}, "HSE06-D3(BJ) against r²SCAN+rVV10": {"on_each_member's_sign": {"agree": 3, "disagree": 0}, "on_each_pair's_order": {"agree": 3, "disagree": 0}, "mean_difference": 0.1, "mean_absolute_difference_as_percent_of_the_mean_size": 14.8, "mean_absolute_difference_in_changes_between_members_as_percent_of_their_mean_size": 8.0}, "rev-vdW-DF2 against r²SCAN+rVV10": {"on_each_member's_sign": {"agree": 3, "disagree": 0}, "on_each_pair's_order": {"agree": 2, "disagree": 1}, "mean_difference": 0.0433, "mean_absolute_difference_as_percent_of_the_mean_size": 14.3, "mean_absolute_difference_in_changes_between_members_as_percent_of_their_mean_size": 38.0}, "ωB97M-V against r²SCAN+rVV10": {"on_each_member's_sign": {"agree": 3, "disagree": 0}, "on_each_pair's_order": {"agree": 3, "disagree": 0}, "mean_difference": 0.0467, "mean_absolute_difference_as_percent_of_the_mean_size": 8.9, "mean_absolute_difference_in_changes_between_members_as_percent_of_their_mean_size": 26.0}, "RPBE against r²SCAN+rVV10": {"on_each_member's_sign": {"agree": 3, "disagree": 0}, "on_each_pair's_order": {"agree": 2, "disagree": 1}, "mean_difference": 0.397, "mean_absolute_difference_as_percent_of_the_mean_size": 58.6, "mean_absolute_difference_in_changes_between_members_as_percent_of_their_mean_size": 126.0}}}, {"quantity": "the energy of the whole removal from this site by that reagent, in eV", "methods_and_checks": ["A model of a step in thermal atomic layer etching. Materials and reagents are varied systematically, so this pair needn't be a known or workable etch. Each value is the energy of its equation's right side less the left, so a large positive one is a very unfavourable step. What isn't in square brackets is a gas. Each gas is the one written molecule, though some would condense or form dimers, as those of Al and Ga do strongly. Plane-wave PAW DFT, with no zero-point terms. Learned potentials proposed the structures, r²SCAN+rVV10 converged them, and any other method is a single point on those. RPBE has no dispersion term, so can put a state that dispersion binds, as it does a large adsorbed molecule, far too high. This sort missed our check against the temperatures at which chlorosilanes and TiCl₄ begin to etch fluoride powders, which tests only an order. Over 17 cases, the energy of an atom's whole removal from one flat face in r²SCAN+rVV10 put 28 of 38 like pairs (74%) in the measured order, where the mark was 75% and chance gives 50%. Those cases rest on seven slabs, and no other ligand or sort of surface was tested. With two or more ligands on the atom, one search alone can miss a far lower form. "], "members": [{"member": "1", "note": "[surface] + Ga(NMe₂)₃ → [vacancy] + ScF₂(NMe₂) + GaF(NMe₂)₂. In r²SCAN+rVV10 the vacancy can heal by 0.5 eV. Its own record lists a doubt.", "r²SCAN+rVV10": 5.52, "HSE06-D3(BJ)": 6.01, "rev-vdW-DF2": 5.25, "RPBE": 4.89, "ωB97M-V": 5.63}, {"member": "2", "note": "[surface] + 2 Ga(NMe₂)₃ → [vacancy] + ScF(NMe₂)₂ + 2 GaF(NMe₂)₂. In r²SCAN+rVV10 the vacancy can heal by 0.5 eV. Its own record lists a doubt.", "r²SCAN+rVV10": 6.18, "HSE06-D3(BJ)": 6.65, "rev-vdW-DF2": 5.89, "RPBE": 5.41, "ωB97M-V": 6.34}, {"member": "3", "note": "[surface] + 3 Ga(NMe₂)₃ → [vacancy] + Sc(NMe₂)₃ + 3 GaF(NMe₂)₂. In r²SCAN+rVV10 the vacancy can heal by 0.5 eV. Its own record lists a doubt.", "r²SCAN+rVV10": 6.93, "HSE06-D3(BJ)": 7.4, "rev-vdW-DF2": 6.65, "RPBE": 6.11, "ωB97M-V": 7.12}], "agreement": {"margin": 0.03, "all methods but RPBE": {"on_each_member's_sign": {"agree": 3, "disagree": 0}, "on_each_pair's_order": {"agree": 3, "disagree": 0}}, "all methods": {"on_each_member's_sign": {"agree": 3, "disagree": 0}, "on_each_pair's_order": {"agree": 3, "disagree": 0}}, "HSE06-D3(BJ) against r²SCAN+rVV10": {"on_each_member's_sign": {"agree": 3, "disagree": 0}, "on_each_pair's_order": {"agree": 3, "disagree": 0}, "mean_difference": 0.477, "mean_absolute_difference_as_percent_of_the_mean_size": 7.7, "mean_absolute_difference_in_changes_between_members_as_percent_of_their_mean_size": 1.4}, "rev-vdW-DF2 against r²SCAN+rVV10": {"on_each_member's_sign": {"agree": 3, "disagree": 0}, "on_each_pair's_order": {"agree": 3, "disagree": 0}, "mean_difference": -0.28, "mean_absolute_difference_as_percent_of_the_mean_size": 4.5, "mean_absolute_difference_in_changes_between_members_as_percent_of_their_mean_size": 1.4}, "ωB97M-V against r²SCAN+rVV10": {"on_each_member's_sign": {"agree": 3, "disagree": 0}, "on_each_pair's_order": {"agree": 3, "disagree": 0}, "mean_difference": 0.153, "mean_absolute_difference_as_percent_of_the_mean_size": 2.5, "mean_absolute_difference_in_changes_between_members_as_percent_of_their_mean_size": 5.7}, "RPBE against r²SCAN+rVV10": {"on_each_member's_sign": {"agree": 3, "disagree": 0}, "on_each_pair's_order": {"agree": 3, "disagree": 0}, "mean_difference": -0.74, "mean_absolute_difference_as_percent_of_the_mean_size": 11.9, "mean_absolute_difference_in_changes_between_members_as_percent_of_their_mean_size": 13.5}}}]}